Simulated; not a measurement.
{"formula": "KCl", "space_group": "Fm-3m", "property": "the optical frequencies, with the atoms that move in each", "method": {"name": "lattice dynamics at Γ, starting from the crystal as relaxed in PBE0", "program": "our DFT code", "run_in": "PBE0", "as_run": ["Our DFT code calculated the vibrations at Γ by perturbation theory in PBE0, for the relaxed crystal."], "in_general": "The harmonic frequencies at the zone centre of the primitive cell are calculated in the ground state's own method and magnetic order, for a metal or an insulator. They leave out the longitudinal shift, anharmonicity and the rest of the zone, so they can't show that a crystal is stable. Against 15 or more crystals' measurements, r²SCAN's and HSE06's highest frequency was typically 2 or 3% off, more if soft. Our DFT code gives the force constants, or VASP the forces on displaced atoms, from which our own scripts take them. The scripts impose the crystal's symmetry and the acoustic sum rule, and find the modes."}, "notes": ["Our DFT code calculated the vibrations at Γ by perturbation theory in PBE0, for the relaxed crystal."], "structure": {"cell": {"a": 6.34}, "sites": [["K", "4a", 0, 0, 0], ["Cl", "4b", 0.5, 0.5, 0.5]], "relaxed_in": "PBE0", "starting_structure": "a measured one from the Crystallography Open Database"}, "values": {"lowest_optical_vibration_at_Γ_in_cm⁻¹": 131, "highest_vibration_at_Γ_without_the_longitudinal_shift_in_cm⁻¹": 131}, "notes_on_the_results": {"notes": ["Optical vibrations at Γ in cm⁻¹: 131 (×3). Its kinetic energy is 52% Cl and 48% K. In a polar crystal these are the transverse frequencies.", "Each element's frequency in cm⁻¹, if one of its atoms moved in every primitive cell, all in step, with the other atoms held, as a root mean square over sites and directions: K 91 and Cl 95. The root mean square of all the frequencies at Γ, with the three acoustic ones as zero, is 93 cm⁻¹."]}, "run_times": {"this_calculation": ["Our DFT code, PBE0 DFPT Γ-point phonons with their ground state (2 atoms, 5×5×5 k-mesh): 51 s on 16 vCPUs (Intel Xeon)."]}}